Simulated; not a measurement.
{"formula": "Ce3Ga3Ge2O10S3", "space_group": "C2", "property": "a calculation that gave no result", "of": "an insulator's band gap by Slater's half-occupation idea, a semilocal stand-in for GW", "method": {"name": "the DFT-1/2 method, starting from the crystal as relaxed in r²SCAN", "program": "VASP 6.6.1", "in_general": "Ferreira, Marques and Teles's method (2008) adds to PBEsol the change in an atom's potential on losing half an electron, cut off to give the widest gap. It is self-consistent, without spin–orbit coupling. Against Tran and Blaha's measured gaps (2017), ours average 0.3 eV too wide for 32 semiconductors (at worst 1.0), and too narrow for five wide-gap oxides (0.5), seven wide-gap halides (1.0), and copper(I) oxide and halides (0.9). Quantum ESPRESSO 7.5's atomic code gives that change in the potential, and VASP the levels. Our own scripts trim the change, add it to the PAW data, choose the shells and radii, and find the band edges.", "caveats": ["The starting structure is from Yan et al., Dalton Transactions, 2025, doi:10.1039/d5dt01100k."]}, "notes": ["Its times may leave out other runs that it had begun."], "structure": {"cell": {"a": 22.955, "b": 10.11, "c": 14.842, "beta": 130.25}, "sites": [["Ce", "4c", 0.0085, 0, 0.1332], ["Ce", "4c", 0.0139, 0.0047, 0.639], ["Ce", "4c", 0.1777, 0.4421, 0.8019], ["Ce", "4c", 0.1798, 0.4254, 0.3051], ["Ce", "4c", 0.1895, 0.4665, 0.5643], ["Ce", "4c", 0.1928, 0.4664, 0.0674], ["Ga", "2a", 0, 0.4446, 0], ["Ga", "2b", 0, 0.4416, 0.5], ["Ga", "4c", 0.0003, 0.4436, 0.2487], ["Ga", "4c", 0.0938, 0.7283, 0.5925], ["Ga", "4c", 0.0941, 0.7288, 0.3429], ["Ga", "4c", 0.0955, 0.7275, 0.0964], ["Ga", "4c", 0.0952, 0.7277, 0.8473], ["Ge", "4c", 0.1658, 0.1326, 0.4107], ["Ge", "4c", 0.1667, 0.1334, 0.6713], ["Ge", "4c", 0.1666, 0.1352, 0.1737], ["Ge", "4c", 0.1669, 0.1355, 0.9094], ["O", "2a", 0, 0.8078, 0], ["O", "2b", 0, 0.8125, 0.5], ["O", "4c", 0.0009, 0.8102, 0.7522], ["O", "4c", 0.0781, 0.0579, 0.3414], ["O", "4c", 0.0794, 0.0607, 0.5579], ["O", "4c", 0.0805, 0.0567, 0.068], ["O", "4c", 0.0815, 0.0588, 0.8514], ["O", "4c", 0.0873, 0.5451, 0.5848], ["O", "4c", 0.0878, 0.545, 0.8411], ["O", "4c", 0.0888, 0.5447, 0.0901], ["O", "4c", 0.0886, 0.5454, 0.3371], ["O", "4c", 0.163, 0.1106, 0.7867], ["O", "4c", 0.1704, 0.2991, 0.4438], ["O", "4c", 0.1718, 0.1554, 0.2977], ["O", "4c", 0.1716, 0.3013, 0.1498], ["O", "4c", 0.1731, 0.3026, 0.661], ["O", "4c", 0.1729, 0.3041, 0.9336], ["O", "4c", 0.2461, 0.0367, 0.512], ["O", "4c", 0.248, 0.0419, 0.7281], ["O", "4c", 0.2478, 0.0428, 0.233], ["O", "4c", 0.2485, 0.0455, 0.0157], ["S", "4c", 0.0081, 0.3158, 0.1323], ["S", "4c", 0.0097, 0.3175, 0.6356], ["S", "4c", 0.1537, 0.8087, 0.2788], ["S", "4c", 0.1552, 0.7939, 0.7801], ["S", "4c", 0.16, 0.7824, 0.5341], ["S", "4c", 0.1638, 0.7797, 0.0399]], "relaxed_in": "r²SCAN", "starting_structure": "a measured one, from a paper's table"}, "notes_on_the_results": {"notes": ["It was stopped before it finished."]}, "run_times": {"this_calculation": ["VASP, PBEsol-1/2 ground state and band-edge search, with the coarser runs that choose the correction, unfinished (84 atoms, 18 k-points, spin-polarised): 20 h on 60 vCPUs (Intel Xeon)."]}}